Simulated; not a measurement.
{"formula": "InNbB2O6", "space_group": "Pmn2_1", "property": "elastic stiffness", "method": {"name": "r²SCAN, from the stresses under small strains with the atoms relaxed, at 0 K", "program": "dft", "known_error": "In our tests of r²SCAN on semiconductors and insulators without moments, the bulk modulus was typically 6% from the measured one (167 crystals), and the shear modulus 4%, mostly too high (57)."}, "notes": ["The remaining notes are on the crystal's structure and ground state.", "The gap in r²SCAN is typically 20 to 30% too narrow, by our tests."], "caution": "Some of these results are doubtful; see the notes after them.", "structure": {"cell": {"a": 7.544, "b": 3.966, "c": 9.432}, "sites": [["In", "2a", 0, 0.1335, 0], ["Nb", "2a", 0, 0.6795, 0.3902], ["B", "4b", 0.1652, 0.471, 0.6785], ["O", "2a", 0, 0.1303, 0.3936], ["O", "2a", 0, 0.4117, 0.7413], ["O", "4b", 0.1799, 0.6187, 0.5497], ["O", "4b", 0.1912, 0.6289, 0.2532]], "relaxed_in": "r²SCAN", "starting_structure": "a calculated one from the Open Quantum Materials Database"}, "values": {"bulk_modulus_GPa": null, "shear_modulus_GPa": null, "young_modulus_GPa": null, "poisson_ratio": null, "elastically_stable": null, "elastic_constants_GPa": null, "density_g_per_cm3": 3.83}, "ground_state": {"method": "r²SCAN", "program": "dft", "energy_above_hull_meV_per_atom": 55, "magnetic_order": "none"}, "notes_on_the_results": {"notes": ["A strain of about 1% moves atoms by up to 0.31 Å, too far for the stresses to be taken as linear in it, so there are no reliable elastic constants. The crystal is very soft along that motion, or unstable. Atoms of the site O4, counting that element's sites in the structure's order, move furthest, one of them roughly along [10−1], under the strain ε₃ = −1%, ε₆ = +1.5% (x along a and y in the plane of a and b).", "A linear fit to the stresses all the same gives, in GPa, C₁₁ = 151, C₁₂ = 15.2, C₁₃ = 21.9, C₂₂ = 88.5, C₂₃ = 21.0, C₃₃ = 56.8, C₄₄ = 11.0, C₅₅ = 48.3, C₆₆ = −0.3 (atoms relaxed under strains of about 1%, x along a and y in the plane of a and b). By those the crystal would be mechanically unstable, but such a fit can't show that it is. These numbers may be far off, and don't count as results."]}, "run_times": {"this_property": ["r²SCAN relaxation in a fixed cell for the elastic constants, 6 runs (20 atoms, 72 k-points): from 28 s (7 steps) to 57 s (12 steps) on 16 vCPUs (AMD EPYC), summing to 3.9 min."]}}